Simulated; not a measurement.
{"formula": "CsMn2GeCl8", "space_group": "P-3", "property": "relaxed structure and formation energy", "method": {"name": "r²SCAN+U+rVV10 (U = 1.7 eV on Mn)", "program": "dft", "known_error": "On oxides and halides with a U in our tests, it missed measured formation enthalpies by 0.03 eV per atom and volumes by 2% on average. Its competing phases and elements may have used any of our builds. Put on one zero, their energies agreed within 0.13 meV per atom in nine of ten, but about one magnetic run in fifty ended in another state."}, "notes": ["A learned potential took the relaxation's first steps, and DFT finished it. No distortion of lower symmetry was looked for, except any that an order of spins or orbitals brings, so the crystal may be unstable against one.", "The hull is built from a list of measured and predicted phases of these elements, in the same method. Most of those were relaxed by a learned potential and then loosely by DFT, which in a few left the potential's cell as it was.", "The energies of the metals with a U, and of O₂, F₂ and Cl₂, each have a shift that is fitted to measured formation enthalpies.", "A label such as Cl1 counts that element's sites, in the structure's order.", "The formation energy is relative to bcc Cs, Mn's fitted energy, diamond Ge and Cl₂'s fitted energy.", "Our list of phases has no other structure of this formula, so none was compared.", "In our tests on five chlorides and bromides, the gap in r²SCAN with a U was up to 1.5 eV too narrow.", "r²SCAN+U+rVV10 can choose the wrong magnetic order, or give one to a crystal that really has none."], "caution": "Some of these results are doubtful; see the notes after them.", "structure": {"cell": {"a": 6.348, "c": 9.088}, "sites": [["Cs", "1a", 0, 0, 0], ["Mn", "2d", "1/3", "2/3", 0.266], ["Ge", "1b", 0, 0, 0.5], ["Cl", "2d", "1/3", "2/3", 0.0142], ["Cl", "6g", -0.0249, 0.3027, 0.341]], "relaxed_in": "r²SCAN+U+rVV10 (U = 1.7 eV on Mn)", "before_relaxation": {"source": "a calculated one from the Alexandria database", "space_group": "P-3", "cell": {"a": 6.599, "c": 9.848}, "sites": [["Cs", "1a", 0, 0, 0], ["Mn", "2d", "1/3", "2/3", 0.2793], ["Ge", "1b", 0, 0, 0.5], ["Cl", "2d", "1/3", "2/3", 0.0502], ["Cl", "6g", 0.0066, 0.3155, 0.3447]]}}, "values": {"formation_energy_eV_per_atom": -1.429, "energy_above_hull_meV_per_atom": 138, "band_gap_eV": 0.49, "gap_is_direct": false, "least_direct_gap_eV": 1.15, "density_g_per_cm3": 3.14, "volume_Å3_per_atom": 26.43, "magnetic_order": "ferromagnetic", "kind_of_order_is_decided_in_this_method": false, "net_moment_μB_per_formula_unit": 9.0, "dimensions_of_bonding": 3, "is_polar": false, "nearest_neighbours_Å": {"Mn–Cl": 2.29, "Ge–Cl": 2.47, "Cs–Cl": 3.67}, "neighbours": {"Cs": "12 Cl (6 at 3.67 and 6 at 3.69 Å) [CsCl₁₂ cuboctahedron]", "Mn": "4 Cl (1 at 2.29 and 3 at 2.39 Å) [MnCl₄ tetrahedron]", "Ge": "6 Cl at 2.47 Å [GeCl₆ octahedron]", "Cl1": "1 Mn at 2.29 Å and 3 Cs at 3.67 Å", "Cl2": "1 Mn at 2.39 Å, 1 Ge at 2.47 Å (Mn–Cl–Ge 121°) and 1 Cs at 3.69 Å"}, "lowest_mixture_of_other_formulas": [{"formula": "CsMn4Cl9", "space_group": "I4_1/a", "share_of_atoms": 0.389, "formation_energy_eV_per_atom": -1.759, "structure_is_from": "the Materials Project"}, {"formula": "GeCl4", "space_group": "P2_1/c", "share_of_atoms": 0.312, "formation_energy_eV_per_atom": -1.065, "structure_is_from": "the Materials Project"}, {"formula": "CsMnCl3", "space_group": "R-3m", "share_of_atoms": 0.278, "formation_energy_eV_per_atom": -1.982, "structure_is_from": "the Materials Project"}, {"formula": "Ge", "share_of_atoms": 0.021}], "energy_above_that_mixture_meV_per_atom": 138}, "notes_on_the_results": {"notes": ["Through its 4 Cl, Mn shares corners with 3 Ge. Through its 6 Cl, Ge shares corners with 6 Mn. That count leaves out Cs.", "The magnetic order is undecided, since the lowest states are too close to rank with confidence.", "The gap depends on the order: in r²SCAN+U+rVV10 and on the same k-points, another state, with opposed spins and no net moment, has a gap that is 0.18 eV wider.", "Occupations of the d shells' natural orbitals, out of 1 for each spin, with U = 1.7 eV on Mn: Mn, majority 1.00 × 2, 0.99 × 2, 0.98 and minority 0.09, 0.07 × 2, 0.04 × 2.", "The electrons with a U may settle in several states, and this is the lowest that a search found in this cell.", "The band gap runs from the top of the valence bands at a point near k = (0.2, 0, 0.5) in the minority spin to the bottom of the conduction bands at Γ in the other. The least direct gap within one spin lies at Γ. Here k is in the reciprocal axes of the conventional cell."]}, "run_times": {"relaxation_and_ground_state": ["The learned potential PET-OMat, first guess at the structure, which DFT may not use (12 atoms): 11 s on 4 vCPUs (AMD EPYC).", "r²SCAN+U+rVV10 single point, 3 runs (12 atoms, spin-polarised): from 14 s (18 k-points, light settings) to 23 s (24 k-points) on 4 vCPUs (Intel Xeon), summing to 51 s.", "r²SCAN+U+rVV10 single point, 18 runs (spin-polarised): from 7 s (12 atoms, 144 k-points) to 28 s (24 atoms, 75 k-points) on 16 vCPUs, summing to 4.2 min.", "r²SCAN+U+rVV10 relaxation, 2 runs (12 atoms, spin-polarised): 9 s (72 k-points, 2 steps) and 13 s (75 k-points, 7 steps) on 16 vCPUs (Intel Xeon).", "r²SCAN+U+rVV10 search for the lowest filling of the orbitals (12 atoms, 9 k-points, spin-polarised, light settings): 28 s on 4 vCPUs (Intel Xeon).", "r²SCAN+U+rVV10 single point with band energies, 2 runs (12 atoms, 150 k-points, spin-polarised): 16 s (bands at 18 k-points) and 35 s (bands at 91 k-points) on 16 vCPUs (Intel Xeon).", "Together these used 93 vCPU-minutes."]}}